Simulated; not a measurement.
{"material": "amorphous Hf₀.₆Nb₀.₄O₂.₂ on monolayer MoS₂", "family": "amorphous insulators on monolayer channels", "design": {"channel": "MoS2", "host": "Hf", "guest": "Nb", "share": 0.4, "nitrogen": 0}, "what": "one periodic stack of amorphous Hf₀.₆Nb₀.₄O₂.₂ and monolayer MoS₂, with two interfaces", "formula": "Hf21Mo12Nb14H8O81S24", "method": "A stack is periodic, with one perfect trigonal prismatic sheet of 12 formula units between the two faces of a film of the insulator. The film was melted and quenched alone by the learned potential PET-MAD, with every mass set to 25 u, and four hydrogens on each face, which extra anions balance (two H₂O in an oxide). Restraints kept it within 21 Å, the anions apart, and each hydrogen on an anion near its face. That potential, with D3's dispersion, laid the sheet on the film and set the stack's height. Then r²SCAN+rVV10 relaxed its atoms for up to about eight steps at Γ, and r²SCAN at one other k-point lined up the sheet and the film's middle by the potentials at their atoms. The insulator's edges are medians over 6 cells of the glass alone, which PET-MAD quenched and r²SCAN relaxed. They are from PBE0 with 1/ε∞ of exact exchange, in one snapshot of PET-MAD's zero-point and 300 K vibrations. The sheet is cut from the 2H crystal, as r²SCAN+rVV10 relaxes that. Its edges are the free sheet's in HSE06, each moved as spin–orbit coupling moves r²SCAN's. The code is our DFT code, but for the crystal, the spin–orbit shifts and the glass's ε∞, which are VASP's.", "check_against_measurements": {"summary": "This method failed its check, against 20 barriers for holes by photoemission on MoS₂ and WS₂ of one or more layers. A change of insulator was 1.31 eV off (root mean square), where 0.5 was allowed and predicting no change gives 1.28. The values were 1.0 eV off, and the worst, one each of TiO₂ and ZnO, 2.5 eV. Three changes of channel on silica were 0.95 eV off, against 0.57. Six conduction edges by internal photoemission were from 0.4 eV too low to 1.4 eV too high. These figures are from before hydrogen was tethered to the anions in the melt. The channel's gap, which the barrier for electrons subtracts, is unchecked, as are the density, the permittivity and the bonds.", "properties": {}}, "caveats": ["The barriers rest on the dipoles of the film's faces, which the potential and the assumed amount of hydrogen set, and the standard errors leave that out. The potential feels no long-range field, and nothing keeps a film unpolarised. So a stack's barriers are for the film's middle, between faces whose own can differ by 2 eV. An insulator that is grown on a sheet may meet it quite differently, and its screening of the sheet's gap isn't included.", "A stack has a gap if r²SCAN gives it over 0.3 eV at its one k-point. The others are averaged in, and the mean is unsound if they are the majority.", "By our own rule, a cell is partly crystallised if its cations' strongest Bragg peak is over half a perfect crystal's. Glassy ones have 0.15 to 0.4 of it, and some lie between.", "The hybrid's gaps of these glasses can miss those of real films by about 2 eV either way. Silica's is 9.9 eV against a measured 8.9 (Afanas'ev and Stesmans, 2000).", "The quick quench leaves defects in some films, such as molecules of water, or silicon with under four anions."], "against_photoemission": "This very pair wasn't compared. In the check's Hf₀.₆₄Al₀.₃₆O₁.₈₂ on multilayer MoS₂, the barrier for holes is 0.34 eV below one group's measured value. In the check's HfO₂ on multilayer MoS₂, the barrier for holes is 0.19 eV above the median of 2 series of measurements (whose values span 0.2 eV). This design may miss by another amount.", "this_stack": {"electron_barrier_ev": 1.029, "hole_barrier_ev": 2.395, "r2scan_gap_at_one_k_point_ev": 2.036}, "mean_of_all_stacks": {"electron_barrier_ev": 1.162, "hole_barrier_ev": 2.266, "percent_with_a_gap": 100.0}, "partly_crystallised": false, "strongest_bragg_peak_of_the_cations": 0.21, "closest_pair_across_without_hydrogen": {"atoms": "S–O", "angstrom": 2.94}, "hydrogens_on_no_anion": 0, "oxygens_with_two_or_more_hydrogens": 0, "quench_ps": 14.1, "structure_from_learned_potential": {"lattice_angstrom": [[11.0, 0.0, 0.0], [-5.5, 9.526, 0.0], [0.0, 0.0, 25.685]], "sites_fractional": [["Mo", 0.1764, 0.665, 0.0497], ["S", 0.844, 0.3302, 0.9903], ["S", 0.8452, 0.3329, 0.1108], ["Mo", 0.3435, 0.9981, 0.0508], ["S", 0.0101, 0.6647, 0.9888], ["S", 0.0092, 0.6669, 0.1093], ["Mo", 0.1773, 0.1652, 0.0501], ["S", 0.8429, 0.8312, 0.9891], ["S", 0.8443, 0.8317, 0.1103], ["Mo", 0.3455, 0.4992, 0.0502], ["S", 0.0112, 0.165, 0.9893], ["S", 0.0109, 0.1648, 0.1108], ["Mo", 0.5108, 0.8315, 0.0504], ["S", 0.1784, 0.4981, 0.9899], ["S", 0.1782, 0.4984, 0.11], ["Mo", 0.5111, 0.3321, 0.0505], ["S", 0.1781, 0.9986, 0.9896], ["S", 0.1754, 0.9977, 0.1103], ["Mo", 0.6776, 0.6654, 0.0499], ["S", 0.3452, 0.3327, 0.9904], ["S", 0.3438, 0.3321, 0.1109], ["Mo", 0.8442, 0.9979, 0.05], ["S", 0.5113, 0.6658, 0.9895], ["S", 0.5117, 0.6656, 0.1108], ["Mo", 0.6778, 0.1643, 0.0508], ["S", 0.3441, 0.8327, 0.9902], ["S", 0.3429, 0.8309, 0.1108], ["Mo", 0.8438, 0.4985, 0.0497], ["S", 0.511, 0.1643, 0.9907], ["S", 0.5108, 0.1653, 0.1111], ["Mo", 0.0095, 0.8315, 0.0493], ["S", 0.6767, 0.4981, 0.9895], ["S", 0.6781, 0.4996, 0.1106], ["Mo", 0.0112, 0.3309, 0.0502], ["S", 0.6769, 0.9983, 0.9898], ["S", 0.6778, 0.9978, 0.1111], ["Hf", 0.4176, 0.8186, 0.8251], ["O", 0.8676, 0.9095, 0.8437], ["O", 0.4829, 0.0715, 0.7011], ["Nb", 0.9256, 0.6089, 0.5602], ["Nb", 0.9884, 0.7742, 0.6944], ["O", 0.6746, 0.9285, 0.367], ["O", 0.2225, 0.3061, 0.4979], ["O", 0.9832, 0.1484, 0.5632], ["O", 0.5634, 0.6407, 0.6352], ["O", 0.8967, 0.7997, 0.7494], ["O", 0.3657, 0.9106, 0.4111], ["Nb", 0.3621, 0.9204, 0.5446], ["O", 0.4804, 0.3629, 0.6893], ["O", 0.3146, 0.6633, 0.6611], ["O", 0.3683, 0.204, 0.886], ["Hf", 0.2275, 0.5899, 0.5836], ["O", 0.2758, 0.3873, 0.8736], ["O", 0.718, 0.5299, 0.7178], ["O", 0.5963, 0.6932, 0.736], ["O", 0.0516, 0.139, 0.409], ["O", 0.797, 0.999, 0.7627], ["Nb", 0.6095, 0.8146, 0.607], ["O", 0.5276, 0.4896, 0.4259], ["O", 0.8738, 0.6479, 0.6362], ["Nb", 0.9795, 0.5019, 0.4449], ["Hf", 0.6532, 0.5193, 0.6369], ["O", 0.8233, 0.6929, 0.4647], ["O", 0.5143, 0.2906, 0.7905], ["O", 0.8643, 0.1206, 0.229], ["O", 0.2582, 0.4257, 0.6019], ["O", 0.4275, 0.0342, 0.6041], ["Hf", 0.4987, 0.2159, 0.6497], ["O", 0.839, 0.4387, 0.3975], ["Hf", 0.3801, 0.5501, 0.4608], ["O", 0.3652, 0.952, 0.8671], ["Hf", 0.6399, 0.4817, 0.4874], ["O", 0.4563, 0.7845, 0.5651], ["Nb", 0.8654, 0.3328, 0.8524], ["Nb", 0.3152, 0.3273, 0.5608], ["O", 0.6845, 0.275, 0.8834], ["Hf", 0.5051, 0.1658, 0.8486], ["Nb", 0.0086, 0.9988, 0.5813], ["Hf", 0.6431, 0.0399, 0.733], ["O", 0.005, 0.6095, 0.7119], ["Hf", 0.4309, 0.109, 0.445], ["O", 0.0609, 0.6913, 0.3112], ["O", 0.6637, 0.5896, 0.8159], ["O", 0.0158, 0.9936, 0.4989], ["O", 0.5846, 0.7988, 0.8279], ["O", 0.084, 0.8777, 0.4065], ["Hf", 0.6162, 0.963, 0.4359], ["O", 0.2336, 0.7821, 0.5951], ["O", 0.1151, 0.4554, 0.3084], ["Hf", 0.7972, 0.0264, 0.2968], ["O", 0.3727, 0.4517, 0.7601], ["O", 0.1236, 0.6355, 0.4042], ["O", 0.6991, 0.3503, 0.6486], ["Nb", 0.9274, 0.0962, 0.818], ["O", 0.6123, 0.1392, 0.4088], ["O", 0.5624, 0.3222, 0.3399], ["O", 0.9915, 0.9276, 0.6496], ["O", 0.1152, 0.1347, 0.8122], ["O", 0.057, 0.6829, 0.4956], ["O", 0.284, 0.4514, 0.3958], ["O", 0.8292, 0.4145, 0.7954], ["Nb", 0.0164, 0.5298, 0.2774], ["O", 0.4968, 0.7404, 0.429], ["O", 0.7887, 0.2287, 0.7183], ["O", 0.0148, 0.4736, 0.8874], ["O", 0.5313, 0.278, 0.4886], ["O", 0.3233, 0.171, 0.4027], ["O", 0.1891, 0.8782, 0.696], ["O", 0.0159, 0.3152, 0.8113], ["O", 0.7923, 0.0489, 0.472], ["O", 0.7806, 0.8837, 0.5782], ["O", 0.8282, 0.4084, 0.2843], ["Hf", 0.1254, 0.047, 0.3545], ["O", 0.0175, 0.351, 0.4429], ["O", 0.563, 0.0444, 0.8042], ["O", 0.9971, 0.8118, 0.5567], ["Nb", 0.2335, 0.812, 0.3585], ["O", 0.5151, 0.9964, 0.5001], ["Hf", 0.9956, 0.1672, 0.4811], ["O", 0.8781, 0.2142, 0.344], ["Nb", 0.0066, 0.8254, 0.4731], ["O", 0.5009, 0.5525, 0.3184], ["O", 0.8329, 0.1403, 0.869], ["O", 0.7245, 0.5536, 0.5618], ["Hf", 0.7134, 0.2728, 0.3442], ["O", 0.3174, 0.6866, 0.8826], ["O", 0.9562, 0.9953, 0.3145], ["Hf", 0.3506, 0.8717, 0.6687], ["O", 0.24, 0.9632, 0.3236], ["O", 0.836, 0.4662, 0.5022], ["Hf", 0.3929, 0.6294, 0.7265], ["O", 0.6023, 0.9292, 0.6592], ["Nb", 0.5427, 0.4545, 0.7609], ["O", 0.0198, 0.5207, 0.588], ["O", 0.2113, 0.1334, 0.5856], ["O", 0.6353, 0.8307, 0.2768], ["O", 0.2187, 0.2525, 0.3275], ["O", 0.3521, 0.7638, 0.3223], ["Hf", 0.8319, 0.4281, 0.7179], ["O", 0.2677, 0.9777, 0.5013], ["Hf", 0.5204, 0.7472, 0.3366], ["O", 0.4771, 0.5039, 0.5218], ["O", 0.486, 0.341, 0.593], ["O", 0.0697, 0.5684, 0.206], ["Hf", 0.4177, 0.3631, 0.3648], ["O", 0.2494, 0.5792, 0.5085], ["Hf", 0.1957, 0.4984, 0.8528], ["Hf", 0.0879, 0.3124, 0.364], ["O", 0.639, 0.1036, 0.2943], ["O", 0.4345, 0.8343, 0.7397], ["Nb", 0.7292, 0.7759, 0.7964], ["O", 0.2744, 0.6196, 0.7878], ["H", 0.5641, 0.5626, 0.2906], ["H", 0.5455, 0.0509, 0.2808], ["H", 0.823, 0.1675, 0.2111], ["H", 0.1497, 0.6517, 0.1928], ["H", 0.3257, 0.3371, 0.8822], ["H", 0.1929, 0.2262, 0.8216], ["H", 0.2815, 0.1341, 0.9013], ["H", 0.3028, 0.911, 0.8963]]}, "structure_after_r2scan": {"lattice_angstrom": [[11.0, 0.0, 0.0], [-5.5, 9.526, 0.0], [0.0, 0.0, 25.685]], "sites_fractional": [["Mo", 0.1875, 0.665, 0.0484], ["S", 0.8548, 0.33, 0.9886], ["S", 0.8553, 0.3321, 0.1097], ["Mo", 0.3548, 0.9985, 0.0494], ["S", 0.0212, 0.6649, 0.9871], ["S", 0.0203, 0.6671, 0.1081], ["Mo", 0.1886, 0.166, 0.0487], ["S", 0.8538, 0.832, 0.9871], ["S", 0.8551, 0.8321, 0.109], ["Mo", 0.3561, 0.4993, 0.0489], ["S", 0.022, 0.1656, 0.9876], ["S", 0.0215, 0.1646, 0.1096], ["Mo", 0.5217, 0.8317, 0.0488], ["S", 0.189, 0.498, 0.9883], ["S", 0.1891, 0.4986, 0.1092], ["Mo", 0.522, 0.3317, 0.049], ["S", 0.1894, 0.9995, 0.9878], ["S", 0.1866, 0.998, 0.1093], ["Mo", 0.6883, 0.6652, 0.0483], ["S", 0.3564, 0.3335, 0.9888], ["S", 0.3553, 0.3321, 0.1099], ["Mo", 0.8548, 0.9986, 0.0484], ["S", 0.5217, 0.6656, 0.9876], ["S", 0.5228, 0.6658, 0.1096], ["Mo", 0.6881, 0.1642, 0.0491], ["S", 0.3547, 0.8325, 0.9886], ["S", 0.3541, 0.8308, 0.1098], ["Mo", 0.8548, 0.4983, 0.0483], ["S", 0.5215, 0.1639, 0.9886], ["S", 0.5218, 0.165, 0.1101], ["Mo", 0.0208, 0.8322, 0.0476], ["S", 0.6877, 0.4978, 0.9876], ["S", 0.6891, 0.4991, 0.1094], ["Mo", 0.022, 0.3314, 0.049], ["S", 0.6875, 0.9982, 0.9876], ["S", 0.6885, 0.9977, 0.1097], ["Hf", 0.4237, 0.8179, 0.8255], ["O", 0.8907, 0.931, 0.8387], ["O", 0.4831, 0.0733, 0.702], ["Nb", 0.9161, 0.6083, 0.562], ["Nb", 0.9911, 0.7767, 0.6946], ["O", 0.6671, 0.9262, 0.369], ["O", 0.217, 0.3081, 0.4992], ["O", 0.9746, 0.1466, 0.5652], ["O", 0.554, 0.6403, 0.6398], ["O", 0.9008, 0.7987, 0.7499], ["O", 0.3567, 0.9087, 0.4129], ["Nb", 0.3557, 0.921, 0.5466], ["O", 0.4812, 0.3665, 0.6924], ["O", 0.3144, 0.6657, 0.6615], ["O", 0.3645, 0.1946, 0.885], ["Hf", 0.2199, 0.5893, 0.5856], ["O", 0.2649, 0.3719, 0.874], ["O", 0.7194, 0.5309, 0.7194], ["O", 0.6032, 0.6955, 0.7388], ["O", 0.0442, 0.1371, 0.411], ["O", 0.7969, 0.9964, 0.7582], ["Nb", 0.6019, 0.8119, 0.6075], ["O", 0.5172, 0.4861, 0.4286], ["O", 0.8686, 0.6473, 0.6372], ["Nb", 0.9713, 0.5011, 0.4464], ["Hf", 0.6473, 0.5206, 0.6395], ["O", 0.8152, 0.6934, 0.4667], ["O", 0.5216, 0.2972, 0.7931], ["O", 0.8573, 0.1214, 0.2322], ["O", 0.2482, 0.4232, 0.6035], ["O", 0.4228, 0.036, 0.6057], ["Hf", 0.4931, 0.2176, 0.6521], ["O", 0.8303, 0.4368, 0.3992], ["Hf", 0.3702, 0.5475, 0.4626], ["O", 0.3688, 0.949, 0.8664], ["Hf", 0.6309, 0.4791, 0.4899], ["O", 0.4481, 0.7832, 0.5656], ["Nb", 0.8714, 0.337, 0.8507], ["Nb", 0.3098, 0.329, 0.5623], ["O", 0.6914, 0.278, 0.8822], ["Hf", 0.5095, 0.1656, 0.8491], ["Nb", 0.0044, 1.0, 0.5823], ["Hf", 0.6438, 0.0431, 0.7324], ["O", 0.0082, 0.6109, 0.7096], ["Hf", 0.4228, 0.1072, 0.4464], ["O", 0.0567, 0.6901, 0.3115], ["O", 0.6722, 0.5984, 0.8186], ["O", 0.0096, 0.994, 0.5007], ["O", 0.5994, 0.8113, 0.8308], ["O", 0.075, 0.8749, 0.4077], ["Hf", 0.608, 0.9608, 0.4374], ["O", 0.228, 0.7825, 0.5967], ["O", 0.1056, 0.4536, 0.3104], ["Hf", 0.7879, 0.0248, 0.2988], ["O", 0.3777, 0.4551, 0.7617], ["O", 0.1139, 0.6331, 0.4054], ["O", 0.6933, 0.35, 0.6493], ["Nb", 0.9399, 0.1092, 0.8075], ["O", 0.6041, 0.137, 0.411], ["O", 0.5536, 0.3196, 0.3429], ["O", 0.9906, 0.927, 0.6502], ["O", 0.1191, 0.1495, 0.7829], ["O", 0.047, 0.6814, 0.4965], ["O", 0.2748, 0.4509, 0.3975], ["O", 0.8354, 0.4207, 0.794], ["Nb", 0.0071, 0.526, 0.2781], ["O", 0.487, 0.7381, 0.4313], ["O", 0.7916, 0.2308, 0.7181], ["O", 0.023, 0.474, 0.8863], ["O", 0.5199, 0.276, 0.4913], ["O", 0.3146, 0.1702, 0.4052], ["O", 0.1918, 0.882, 0.6978], ["O", 0.0264, 0.3257, 0.807], ["O", 0.7849, 0.0468, 0.4734], ["O", 0.774, 0.8782, 0.58], ["O", 0.8194, 0.4056, 0.2863], ["Hf", 0.1169, 0.0455, 0.3561], ["O", 0.0081, 0.3489, 0.4447], ["O", 0.5662, 0.0475, 0.8034], ["O", 0.9915, 0.8113, 0.558], ["Nb", 0.2253, 0.8113, 0.3595], ["O", 0.5078, 0.9961, 0.5018], ["Hf", 0.988, 0.1667, 0.4824], ["O", 0.869, 0.2113, 0.3466], ["Nb", 0.9992, 0.8248, 0.4745], ["O", 0.4953, 0.5513, 0.3208], ["O", 0.8388, 0.1456, 0.8598], ["O", 0.7154, 0.5545, 0.5639], ["Hf", 0.7047, 0.2704, 0.346], ["O", 0.3288, 0.684, 0.8822], ["O", 0.9466, 0.9927, 0.3171], ["Hf", 0.3507, 0.873, 0.67], ["O", 0.2343, 0.9644, 0.3253], ["O", 0.8255, 0.4655, 0.5039], ["Hf", 0.4006, 0.6312, 0.7253], ["O", 0.6, 0.9316, 0.6583], ["Nb", 0.5508, 0.463, 0.7644], ["O", 0.0117, 0.5211, 0.5892], ["O", 0.2064, 0.1324, 0.5855], ["O", 0.6254, 0.8298, 0.2784], ["O", 0.2104, 0.2505, 0.3293], ["O", 0.3451, 0.7633, 0.3245], ["Hf", 0.8342, 0.4304, 0.7169], ["O", 0.2595, 0.9751, 0.5025], ["Hf", 0.5127, 0.7455, 0.3383], ["O", 0.47, 0.5055, 0.5245], ["O", 0.479, 0.3437, 0.5959], ["O", 0.0593, 0.556, 0.2068], ["Hf", 0.4088, 0.3612, 0.367], ["O", 0.2397, 0.5784, 0.5105], ["Hf", 0.202, 0.4963, 0.852], ["Hf", 0.0796, 0.3105, 0.3654], ["O", 0.6277, 0.0992, 0.2975], ["O", 0.4414, 0.8353, 0.7396], ["Nb", 0.7385, 0.7856, 0.7986], ["O", 0.2837, 0.6224, 0.7873], ["H", 0.5583, 0.5592, 0.2932], ["H", 0.5373, 0.0485, 0.2812], ["H", 0.8282, 0.1702, 0.209], ["H", 0.1443, 0.6324, 0.1926], ["H", 0.312, 0.317, 0.8792], ["H", 0.204, 0.2395, 0.788], ["H", 0.2897, 0.1278, 0.9068], ["H", 0.3064, 0.9092, 0.8957]]}, "definitions": "The barrier for holes is the channel's valence edge less the insulator's, and that for electrons is the insulator's conduction edge less the channel's. By our own rule, the glass's valence edge passes over one filled level for every 20 anions, which in oxides usually puts it 0.2 to 0.7 eV under the highest, and with nitrogen can put it further. Its conduction edge passes over up to as many empty levels that are spread over fewer than ten atoms.", "run_times": ["r²SCAN and HSE06 on the channel in our DFT code, 2 runs (3 to 12 atoms): 8 to 30 s each on 16 vCPUs (AMD EPYC, Intel Xeon).", "melt, quench and vibrations of the glass with PET-MAD, 6 runs (96 atoms): 1,964 to 2,461 s each on 4 vCPUs (AMD EPYC).", "r²SCAN relaxation of the glass in our DFT code, 6 runs (96 atoms): 124 to 821 s each on 16 vCPUs (AMD EPYC).", "levels of the glass in our DFT code, once with HSE06 and twice with dielectric-dependent PBE0, 6 runs (96 atoms): 454 to 756 s each on 16 vCPUs (AMD EPYC, Intel Xeon).", "melt and quench of the film with PET-MAD, 16 runs (124 atoms): 992 to 2,353 s each on 4 vCPUs (AMD EPYC, Intel Xeon).", "relaxation of the sheet on the film with PET-MAD and D3, 16 runs (160 atoms): 532 to 794 s each on 4 vCPUs (AMD EPYC).", "r²SCAN+rVV10 relaxation of the stack in our DFT code, 16 runs (160 atoms): 77 to 261 s each on 16 vCPUs (AMD EPYC, Intel Xeon)."]}